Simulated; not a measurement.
{"formula": "Rb2RuF8", "space_group": "C2/m", "property": "refractive index and optical absorption", "method": {"name": "r²SCAN by independent particles, moved to HSE06's gap, without excitons, local fields, phonons or spin–orbit coupling", "program": "dft", "known_error": "We have no test on magnets, and in our tests on 54 other crystals with direct gaps over 1.2 eV, it missed the refractive index measured below the gap by 3% on average."}, "notes": ["In a magnet one shift for all transitions is crude, and those within an ion's own shell, which colour many such crystals, are missing.", "The onsets share the error of HSE06's gap. In our one test on a magnet of a 4d or 5d metal HSE06's gap was about 2 eV wider than the measured one, and in 44 magnetic insulators of 3d metals it missed by 0.7 eV on average.", "The remaining notes are on the crystal's structure and ground state.", "r²SCAN can choose the wrong magnetic order, or give one to a crystal that really has none."], "caution": "The crystal's structure or ground state is in some doubt; see the notes after the results.", "values": {"refractive_index_at_long_wavelengths": 1.52, "electronic_permittivity": 2.32, "refractive_index_at_589_nm": 1.55, "refractive_index_at_589_nm_by_polarisation": {"along b": 1.49, "at 20° from a": 1.52, "at 43° from c": 1.64}, "birefringence_at_long_wavelengths": 0.12, "birefringence_at_589_nm": 0.145, "abbe_number": 24, "onset_of_direct_absorption_at_1_per_μm_eV": 3.74, "onset_above_band_gap_eV": 0.24, "onset_of_direct_absorption_at_10_per_μm_eV": 4.75, "direct_absorption_at_589_nm_per_μm": 0, "efficiency_of_an_ideal_solar_cell_0.5_μm_thick_by_direct_absorption_percent": 0.5}, "structure": {"cell": {"a": 11.521, "b": 8.273, "c": 5.053, "beta": 113.43}, "sites": [["Rb", "4i", 0.3269, 0, 0.6994], ["Ru", "2a", 0, 0, 0], ["F", "4i", 0.0983, 0, 0.7841], ["F", "4i", 0.4339, 0, 0.3017], ["F", "8j", 0.1064, 0.159, 0.2382]], "relaxed_in": "r²SCAN", "starting_structure": "a calculated one from the Alexandria database"}, "ground_state": {"method": "r²SCAN", "program": "dft", "energy_above_hull_meV_per_atom": 43, "magnetic_order": "ferrimagnetic", "kind_of_order_is_decided_in_this_method": false}, "notes_on_the_results": {"notes": ["Every transition is moved up by 1.47 eV, which makes the least direct gap 3.51 eV, as in HSE06. That is also its band gap, to within 0.02 eV.", "The transition across r²SCAN's least direct gap is forbidden or nearly so: its Kane energy 2|p|²/m is under 0.01 eV. The first transition at that point whose mean Kane energy is 1 eV or more lies 1.49 eV higher.", "Some polarisation reaches 1 per μm at 3.51 eV, and each has done so by 4.48 eV. But they don't all reach it at once until 4.93 eV.", "Up to 11 eV, the mean ε₂, smoothed by 0.1 eV, has 6 peaks, of which the lowest in energy and the most prominent are 3.2 at 5.0 eV, 4.9 at 5.9 eV, 3.8 at 9.2 eV and 4.0 at 9.9 eV.", "The mean indices, the absorption, its onsets and the efficiency are from n and k averaged over the three principal polarisations, whose permittivities are the eigenvalues of the complex tensor. The electronic permittivity is the mean of those eigenvalues in the static limit, and so needn't be the mean index squared.", "At photon energies where a polarisation has a negative ε₁ and an ε₂ under 0.05, it reflects light and hardly absorbs it, so its k counts as zero in the absorption, the onsets and the efficiency.", "The remaining notes are on the crystal's structure and ground state.", "The magnetic order is undecided, since the lowest states are too close to rank with confidence.", "Without a U, the gap in r²SCAN of a compound with moments on an open d shell can be several times too narrow.", "The ground state leaves out spin–orbit coupling, which is strong on Ru, and can change or remove the moments, and with them the order and any gap."]}, "run_times": {"this_property": ["HSE06 single point with band energies (22 atoms, 18 k-points, bands at 7 k-points, spin-polarised): 95 s on 16 vCPUs (Intel Xeon).", "PBEsol+U single point (22 atoms, 8 k-points, spin-polarised): 25 s on 4 vCPUs (Intel Xeon).", "PBEsol+U single point (22 atoms, 8 k-points, spin-polarised): 21 s on 16 vCPUs (Intel Xeon).", "HSE06 single point with band energies, 2 runs (22 atoms, 18 k-points, bands at 7 k-points, spin-polarised): 6.6 to 14 min each on 16 vCPUs (Intel Xeon).", "PBEsol+U search for the lowest filling of the orbitals (22 atoms, 8 k-points, spin-polarised, light settings): 22 s on 4 vCPUs (Intel Xeon).", "r²SCAN single point with independent-particle optics (22 atoms, 96 k-points, 95 empty bands, k·p interpolation between the k-points, spin-polarised): 84 min on 16 vCPUs (Intel Xeon).", "r²SCAN single point with independent-particle optics (22 atoms, 96 k-points, 1 k-point for the optics, 46 empty bands, spin-polarised): 4.3 min on 4 vCPUs (Intel Xeon).", "Together these used 29 vCPU-hours."]}}